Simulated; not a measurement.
{"formula": "LiYbW2O8", "space_group": "P2/c", "property": "relaxed structure and ground state", "method": {"name": "PBE+D3", "program": "dft", "in_general": "The crystal is relaxed with density functional theory in a plane-wave PAW code, using PBE+D3, with spin. That is PBE, a GGA functional, with the D3(BJ) correction for dispersion forces. DFT starts from a learned potential's guess (PET-MAD or PET-OMat) where that lies near the starting structure, and from the starting structure too where the guess goes far. A few collinear magnetic orders are tried wherever a moment survives, and the relaxation keeps the starting symmetry unless such an order lowers it. All this is at 0 K, for perfectly ordered crystals, without zero-point energy, spin–orbit coupling or a Hubbard U.", "caveats": ["The ground state's runs didn't search the filling of the open d or f shell, so a state of lower energy, perhaps with a gap, may have been missed."]}, "notes": ["Yb's 4f electrons are in the valence. Functionals often place such levels poorly, and we haven't tested PBE+D3 on them."], "structure": {"cell": {"a": 4.972, "b": 5.919, "c": 10.869, "beta": 114.69}, "sites": [["Li", "2e", 0, 0.2369, 0.25], ["Yb", "2f", 0.5, 0.8208, 0.25], ["W", "4g", 0.2656, 0.3216, 0.0162], ["O", "4g", 0.1558, 0.3939, 0.5979], ["O", "4g", 0.2241, 0.1293, 0.1342], ["O", "4g", 0.2823, 0.1356, 0.8882], ["O", "4g", 0.3441, 0.4067, 0.388]], "relaxed_in": "PBE+D3", "starting_structure": "a calculated one from the Materials Project", "before_relaxation": {"space_group": "P2/c", "cell": {"a": 5.073, "b": 6.027, "c": 11.146, "beta": 114.66}, "sites": [["Li", "2e", 0, 0.2273, 0.25], ["Yb", "2f", 0.5, 0.8395, 0.25], ["W", "4g", 0.2564, 0.3289, 0.0113], ["O", "4g", 0.1605, 0.3855, 0.5946], ["O", "4g", 0.2283, 0.1484, 0.1357], ["O", "4g", 0.2799, 0.1316, 0.8921], ["O", "4g", 0.3359, 0.4095, 0.3931]]}}, "values": {"volume_Å3_per_atom": 12.11, "density_g_per_cm3": 7.72, "formation_energy_eV_per_atom": -2.428, "band_gap_eV": 0.0, "magnetic_order": "ferromagnetic", "net_spin_moment_μB_per_formula_unit": 1.0, "largest_atomic_spin_moment_μB": 0.83}, "notes_on_the_results": {"notes": ["Relaxed LiYbW₂O₈: space group P2/c, 24 atoms in the primitive cell, 12.11 Å³ per atom, 7.72 g/cm³", "Neighbours: Li has 6 O (2 at 2.01, 2 at 2.10 and 2 at 2.71 Å) [2 more O at 3.03 Å]. Yb has 6 O (2 at 2.20, 2 at 2.22 and 2 at 2.31 Å) [YbO₆ octahedron, angles 76 to 110°]. W has 6 O at 1.79 to 2.27 Å [WO₆ octahedron, uneven bonds, angles 72 to 103°]. O1 has 2 W at 1.98 and 2.08 Å and 1 Yb at 2.22 Å. O2 has 1 W at 1.79 Å, 1 Li at 2.10 Å and 1 Yb at 2.31 Å. O3 has 1 W at 1.80 Å, 1 Yb at 2.20 Å and 1 Li at 2.71 Å. O4 has 2 W at 1.85 and 2.27 Å and 1 Li at 2.01 Å. The shortest W–W distance is 3.27 Å, Li–W 3.35 Å, Li–Yb 3.50 Å and Yb–W 3.64 Å.", "DFT ends in this structure both from the starting structure and from a learned potential's guess.", "Formation energy: −2.428 eV per atom, from bcc Li (space group Im-3m), fcc Yb (space group Fm-3m), bcc W (space group Im-3m) and O₂ molecules.", "Magnetism: ferromagnetic, with a net moment of 1.00 μB per formula unit (μ₀M = 0.080 T). The moments within atomic spheres, whose radii are about 0.4 of each atom's shortest bond and so grow with it, are Yb 0.83, O3 0.03 μB.", "This is the lowest state found from 14 collinear starts. On the structure relaxed from parallel spins, rougher runs with fewer k-points give the states these energies in meV per Yb, by the share of Yb–Yb pairs that are opposed: all at 4.97 Å, none at 5.83 Å and all at 5.92 Å, −1.4; parallel, 0; half at 4.97 Å, half at 5.83 Å and none at 5.92 Å, +4.4; all at 4.97 Å, none at 5.83 Å and none at 5.92 Å, +7.3. With the full k-points, and relaxed only where that promised a gain, the best other state lies 10.3 meV per Yb higher. The list leaves out further states, from +8.7 up.", "Band gap (PBE+D3): none, so it is a metal. Its Fermi level lies about 0.1 eV below a gap of about 3.1 eV, with 2 holes between them for every 24 atoms. The density of states at the Fermi level, averaged over about 0.1 eV, is 0.74 per eV per atom. Its spin polarisation is 100%, in favour of the minority spin. It is a half-metal: the majority spin has a gap of 3.56 eV, with the Fermi level 0.37 eV above the gap's lower edge."]}, "run_times": {"this_calculation": ["The learned potential PET-MAD, first guess at the structure, which DFT may not use (24 atoms): 14 s on 4 vCPUs (Intel Xeon).", "PBE+D3 single point, 3 runs (24 atoms): from 10 s (72 k-points, light settings) to 2.2 min (36 k-points, spin-polarised) on 4 vCPUs, summing to 4.2 min.", "PBE+D3 single point, 20 runs (spin-polarised): from 9 s (24 atoms, 72 k-points, light settings) to 2.8 min (48 atoms, 180 k-points) on 16 vCPUs, summing to 14 min.", "PBE+D3 relaxation, 2 runs (24 atoms, spin-polarised): 62 s (48 k-points, 8 steps) and 2.7 min (120 k-points, 9 steps) on 16 vCPUs (AMD EPYC).", "PBE+D3 single point with band energies, 3 runs (24 atoms, 360 k-points, spin-polarised): from 54 s (bands at 9 k-points) to 92 s (bands at 240 k-points) on 16 vCPUs (AMD EPYC), summing to 3.6 min.", "s-dftd3, D3 dispersion energies at several volumes (24 atoms): 1 s on 4 vCPUs (Intel Xeon).", "Together these used 6.1 vCPU-hours."]}}